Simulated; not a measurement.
{"formula": "UTeO5", "space_group": "Pbcm", "property": "electric field gradients and quadrupole couplings", "method": {"name": "r²SCAN+rVV10", "program": "dft", "known_error": "In our tests on 74 crystals, 83 quadrupole couplings of various elements lay typically 10% from the measured ones, and within 25% four times in five, though small ones can be far off."}, "notes": ["The gradients are for atoms at rest. Vzz is the tensor's principal value of largest size. A coupling is the size of eQVzz/h, for the isotope's tabulated quadrupole moment Q (Stone, IAEA, INDC(NDS)-0833, 2021). A site's number counts its element's sites in the structure's order. The gradients are calculated with harder PAW data than usual, which can change the gradients at elements other than U by about a tenth.", "Spin–orbit coupling is left out, which can move the gradients at and beside U and Te. In our tests it moved some heavy elements' by next to nothing, and Bi's in Bi₂Se₃ by over half.", "The remaining notes are on the crystal's structure and ground state.", "Where empty 5f levels set the gap, that in r²SCAN+rVV10 can be far narrower than a hybrid functional's, and we haven't tested it against measurement.", "With spin–orbit coupling a gap in r²SCAN+rVV10 is usually too narrow, so it needn't be nearer the real one than the gap without."], "structure": {"cell": {"a": 5.258, "b": 10.119, "c": 7.801}, "sites": [["U", "4d", 0.03, 0.0132, 0.25], ["Te", "4c", 0.3775, 0.25, 0], ["O", "4d", 0.2485, 0.6142, 0.25], ["O", "4d", 0.2663, 0.216, 0.25], ["O", "4d", 0.3136, 0.9124, 0.25], ["O", "8e", 0.1532, 0.1026, 0.5212]], "relaxed_in": "r²SCAN+rVV10", "starting_structure": "a measured one from the Crystallography Open Database"}, "values": {"sites": {"U": {"Vzz_1e21_V_per_m2": 88.2, "asymmetry": 0.22, "Vzz_axis": "towards a neighbouring O"}, "Te": {"Vzz_1e21_V_per_m2": -47.0, "asymmetry": 0.21}, "O1": {"Vzz_1e21_V_per_m2": 0.89, "asymmetry": 0.7, "isotope": "17O", "quadrupole_coupling_size_MHz": 0.551, "highest_NQR_line_MHz": 0.153}, "O2": {"Vzz_1e21_V_per_m2": 9.31, "asymmetry": 0.71, "isotope": "17O", "quadrupole_coupling_size_MHz": 5.76, "highest_NQR_line_MHz": 1.6}, "O3": {"Vzz_1e21_V_per_m2": 1.22, "asymmetry": 0.7, "isotope": "17O", "quadrupole_coupling_size_MHz": 0.753, "highest_NQR_line_MHz": 0.209}, "O4": {"Vzz_1e21_V_per_m2": 10.1, "asymmetry": 0.25, "isotope": "17O", "quadrupole_coupling_size_MHz": 6.24, "highest_NQR_line_MHz": 1.85}}}, "ground_state": {"method": "r²SCAN+rVV10", "program": "dft", "energy_above_hull_meV_per_atom": 0, "magnetic_order": "none"}, "run_times": {"this_property": ["r²SCAN+rVV10 single point with electric field gradients (28 atoms, 96 k-points, 800 eV cutoff): 77 s on 16 vCPUs (AMD EPYC)."]}}